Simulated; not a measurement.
{"material": "PbZr₀.₅Ti₀.₅O₃/KSbO₃ on GdScO₃(001)", "family": "junctions of perovskite oxides", "design": {"substrate": "GdScO3", "face": "001", "first": "PbZr0.5Ti0.5O3", "second": "KSbO3"}, "method": "PAW at 520 eV. Each layer is relaxed in r²SCAN as a strained bulk crystal. Its band edges are those of a dielectric-dependent hybrid, which is PBE0 with its share of exact exchange set once to the inverse of the layer's electronic permittivity in r²SCAN. r²SCAN adds the shifts from a finer k-mesh and from spin–orbit coupling. The potentials at the atoms of an r²SCAN superlattice line up the two layers, whose middles are held while the interfaces relax, and the barriers are the mean of its two interfaces'.", "check_against_measurements": {"summary": "The barrier for holes was compared with five measured junctions (Schafranek et al., 2011; Treske et al., 2015; Baniecki et al., 2017; Kim et al., 2019; Hoffmann et al., 2026), which are too few for a verdict. Two of the five are photoemission values that their authors think 0.3 and 0.4 eV too small, and two more junctions were left out since laboratories disagree. Its mean error was 0.58 eV in a value, more than the measured values' mean size of 0.34 eV, and 0.43 eV in a change between two junctions, which beats predicting no change (0.73 eV) only through one of the five. Two barriers calculated as 1.1 eV were measured as 0.16 and 0.30 eV, and one calculated as −0.54 eV as 0.15 eV. HSE06, which hadn't been chosen beforehand, did better on the same five, with 0.37 eV in a value and 0.16 eV in a change. The barrier for electrons did worse than predicting no change, with a mean error of 1.2 eV on six junctions, whose values were derived from valence offsets and gaps, or from tunnelling fits that their authors call underestimates (Kim et al., 2017 and 2019; Cho et al., 2021). Alloys and the gaps are unchecked.", "properties": {"barrier for holes": {"bar": "missed, with too few cases, an error in a change of 0.43 eV, against a bar of 0.35 and 0.73 for predicting no change, and an error in a value of 0.58 eV, against a bar of 0.17", "least_change_taken_as_resolved": "0.75 eV"}}, "failed": {"barrier for electrons": "an error in a change of 0.83 eV, against a bar of 0.13 and 0.27 for predicting no change"}}, "no_result": "A layer has next to no gap in r²SCAN, so it has no permittivity to set the hybrid by.", "run_times": ["r²SCAN relaxation of a strained layer in the DFT code, 4 runs (20 atoms): 24 to 67 s each on 16 vCPUs (AMD EPYC, Intel Xeon).", "r²SCAN bands and permittivity of a strained layer in the DFT code (20 atoms): 145 s on 16 vCPUs (Intel Xeon).", "r²SCAN bands and permittivity of a strained layer in the DFT code, with no result: 6 s on 16 vCPUs (AMD EPYC).", "r²SCAN relaxation of the superlattice (120 atoms): 288 s on 16 vCPUs (AMD EPYC)."]}